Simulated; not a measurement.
{"formula": "Y2Mo3O12", "space_group": "Pbcn", "property": "electronic permittivity and Born charges", "method": {"name": "HSE06 perturbation theory, with the ions held, on the structure from r²SCAN", "program": "dft", "known_error": "In our tests of HSE06 on 19 crystals without moments, the electronic permittivity was typically 2% from the measured one, and at worst 35% too low."}, "notes": ["Those differ slightly, which adds to the error of any difference between the runs, and can by itself fail a check.", "The indices and the reflectance, at normal incidence, hold well below the gap and above the vibrations, and the polarisability is by Clausius and Mossotti's relation. A single permittivity is a mean over directions, and the single index and the reflectance follow from the mean electronic permittivity. The principal indices are listed lowest first, and the birefringence is their spread.", "Tensors have x along a and y in the plane of a and b, and a Born tensor is that of the atom at its site's listed position, with a row for each direction of the field. An element's sites are numbered in the structure's order.", "The structure's stability wasn't tested in HSE06.", "The remaining notes are on the crystal's structure and ground state.", "A real form can lie above another if it is made at high pressure or temperature. DFT can also misrank two forms, as r²SCAN puts rutile above anatase, and hcp Co above bcc.", "In a wide-gap oxide of Ti, V, Nb, Ta, Mo or W, the gap in r²SCAN is typically 0 to 15% below the measured edge of absorption, by our tests."], "caution": "Some of these results are doubtful; see the notes after them.", "values": {"electronic_permittivity": 2.68, "refractive_index": 1.64, "principal_refractive_indices": [1.625, 1.64, 1.646], "birefringence": 0.021, "reflectance_below_the_gap": 0.058, "electronic_polarisability_Å3_per_formula_unit": 30.4, "electronic_permittivity_tensor": [[2.64, 0, 0], [0, 2.71, 0], [0, 0, 2.69]], "born_charges_e": [{"site": "Y", "mean": 4.94, "tensor": [[4.83, 0.11, -0.48], [-0.09, 5.02, -0.07], [-0.3, 0.51, 4.96]]}, {"site": "Mo1", "mean": 4.06, "tensor": [[3.41, 0, 0.19], [0, 4.42, 0], [0.17, 0, 4.35]]}, {"site": "Mo2", "mean": 4.14, "tensor": [[4.32, -0.19, 0.59], [0.02, 4.09, 0.28], [0.1, 0.43, 4.01]]}, {"site": "O1", "mean": -1.76, "tensor": [[-3.23, -1.08, 0.64], [-1.15, -1.2, 0.24], [0.55, 0.23, -0.84]]}, {"site": "O2", "mean": -1.91, "tensor": [[-1.28, -0.77, -0.9], [-0.95, -1.91, -1.51], [-1.15, -1.55, -2.53]]}, {"site": "O3", "mean": -1.76, "tensor": [[-1.47, -0.94, 0.75], [-1.12, -2.18, 1.16], [0.87, 1.1, -1.62]]}, {"site": "O4", "mean": -1.89, "tensor": [[-0.73, -0.35, 0.18], [-0.2, -3.89, 1.04], [0.1, 1.07, -1.06]]}, {"site": "O5", "mean": -1.82, "tensor": [[-0.77, -0.15, -0.14], [-0.04, -0.99, -0.89], [0.05, -0.93, -3.69]]}, {"site": "O6", "mean": -1.98, "tensor": [[-3.38, 1.23, -1.47], [1.03, -1.16, 0.56], [-1.29, 0.63, -1.42]]}]}, "measured": ["Measured on Y2(MoO4)3 (phase not stated): refractive index 2.031 (at 589 nm)."], "structure": {"cell": {"a": 13.981, "b": 10.019, "c": 10.128}, "sites": [["Y", "8d", 0.118, 0.2492, 0.0327], ["Mo", "4c", 0, 0.974, 0.25], ["Mo", "8d", 0.1434, 0.3924, 0.3838], ["O", "8d", 0.0329, 0.3214, 0.4286], ["O", "8d", 0.0606, 0.1273, 0.865], ["O", "8d", 0.0835, 0.0762, 0.1675], ["O", "8d", 0.1395, 0.4338, 0.9111], ["O", "8d", 0.1645, 0.361, 0.215], ["O", "8d", 0.2353, 0.3212, 0.4802]], "relaxed_in": "r²SCAN", "starting_structure": "a calculated one from the Materials Project"}, "ground_state": {"method": "r²SCAN", "program": "dft", "energy_above_hull_meV_per_atom": 8, "magnetic_order": "none"}, "notes_on_the_results": {"notes": ["The field's k-mesh was a little too coarse. So HSE06's response is corrected by two thirds of the change that r²SCAN shows from that mesh to a converged one, since HSE06's electronic permittivity changed by about that share in our tests. Uncorrected, the mean electronic permittivity is 2.66.", "The remaining notes are on the crystal's structure and ground state.", "The crystal lies 8 meV per atom above another structure of this formula, one built by analogy with a form of Sm₂Mo₃O₁₂, in space group C2/c."]}, "run_times": {"this_property": ["HSE06 single point (68 atoms, 2 k-points): 38 s on 16 vCPUs (AMD EPYC).", "HSE06 DFPT permittivity and Born charges with their ground state (68 atoms, 2 k-points): 52 min on 32 vCPUs (AMD EPYC).", "r²SCAN DFPT permittivity and Born charges with their ground state (68 atoms, 2 k-points): 6.4 min on 16 vCPUs (AMD EPYC).", "r²SCAN DFPT permittivity and Born charges with their ground state (68 atoms, 8 k-points, further k-points of its own for the field's response): 90 s on 16 vCPUs (AMD EPYC).", "Together these used 30 vCPU-hours."]}}